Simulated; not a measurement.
{"formula": "La3Rh2Pt2Ge4", "space_group": "Immm", "property": "orbital make-up of the electronic states", "method": {"name": "r²SCAN, with Löwdin's projections of the states", "program": "our DFT code", "known_error": "In our tests on 61 crystals, our DFT code and VASP agreed within 0.05 eV on a centre and 1 point on a share nine times in ten, but another choice of orbitals often changes a share by 10 to 60% of itself, and typically moves a centre by 0.1 eV, or by 0.3 for an early metal's d and 0.7 for a metal's p."}, "notes": ["Our DFT code projects the states on free atoms' orbitals, made orthogonal by Löwdin's method, and our own script averages over energy, so counts and shares are approximate.", "A shell's centre is the mean energy of the middle 80% of its filled states, over all its element's atoms, and its marks are the means around their 10% and 90% points. Its count includes its share of the bonds, so a formally empty shell has one too.", "Energies are from the Fermi level, and states are counted down to −12 eV, or −17 for La 5d, Ge 4s and Ge 4p. A shell may have gaps between its marks, so its centre is a mean and needn't be a level. Weight in a distant band can pull a mark far out, and the centre too.", "Densities of states are of both spins, and are converged to about 5%, except beside narrow peaks and in dips. Those at the Fermi level are averaged over about 0.1 eV, so beside a steep edge they take in its tail.", "The rest of the states lies in shells that aren't named, such as most elements' outer s, or in no orbital, as between the atoms. Most metals' empty p shells aren't projected on, so their neighbours' counts and shares take in part of that weight.", "The d shell of La is wide enough to take in part of the neighbours' states, so its weight in the filled states and at the Fermi level can be too high.", "The f shell of La is empty in the free atom, so its count is mixed in from other states, and its weight in the filled states and at the Fermi level depends much on the projection.", "These states are calculated without spin–orbit coupling, which would split Pt 5d."], "values": {"filled_shells": {"La 5d": {"electrons_per_atom": 2.0, "centre_eV": -2.74, "lower_mark_eV": -7.6, "upper_mark_eV": -0.3}, "La 4f": {"electrons_per_atom": 0.2, "centre_eV": -2.0, "lower_mark_eV": -4.9, "upper_mark_eV": -0.2}, "Rh 4d": {"electrons_per_atom": 8.3, "centre_eV": -2.97, "lower_mark_eV": -4.8, "upper_mark_eV": -1.5}, "Pt 5d": {"electrons_per_atom": 8.9, "centre_eV": -3.58, "lower_mark_eV": -4.9, "upper_mark_eV": -2.1}, "Ge 4s": {"electrons_per_atom": 1.3, "centre_eV": -9.1, "lower_mark_eV": -10.1, "upper_mark_eV": -4.2}, "Ge 4p": {"electrons_per_atom": 2.8, "centre_eV": -3.18, "lower_mark_eV": -5.5, "upper_mark_eV": -0.6}}, "states_at_the_fermi_level_per_eV_per_atom": 0.55, "mean_states_per_eV_per_atom_in_ranges_from_the_fermi_level": {"−1.5 to 0 eV": 0.53, "−0.3 to 0 eV": 0.5, "0 to 0.3 eV": 0.56, "0 to 1.5 eV": 0.54}, "shares_at_the_fermi_level_percent": {"La 5d": 38, "Ge 4p": 29, "Rh 4d": 12, "Pt 5d": 8, "La 4f": 4, "Ge 4s": 1, "the rest": 8}, "states_at_the_fermi_level_per_eV_per_atom_of_its_element": {"La 5d": 0.76, "La 4f": 0.084, "Rh 4d": 0.37, "Pt 5d": 0.24, "Ge 4s": 0.017, "Ge 4p": 0.43}}, "structure": {"cell": {"a": 4.201, "b": 4.328, "c": 25.213}, "sites": [["La", "2a", 0, 0, 0], ["La", "4j", 0.5, 0, 0.3535], ["Rh", "4i", 0, 0, 0.2499], ["Pt", "4j", 0.5, 0, 0.0994], ["Ge", "4i", 0, 0, 0.45], ["Ge", "4j", 0.5, 0, 0.1991]], "relaxed_in": "r²SCAN", "starting_structure": "a calculated one from the Open Quantum Materials Database"}, "ground_state": {"method": "r²SCAN", "program": "our DFT code", "energy_above_hull_meV_per_atom": 0, "magnetic_order": "none"}, "notes_on_the_results": {"notes": ["Within 1.5 eV of the Fermi level the density of states, per eV and atom and averaged over about 0.1 eV, is highest (0.74) at +0.45 eV. Within 1.5 eV of the Fermi level it is lowest (0.28) at +1.30 eV."]}, "run_times": {"this_property": ["Our DFT code, r²SCAN single point with density of states (11 atoms, 9×9×9 k-mesh, 16×16×16 k-mesh for the density of states): 88 s on 16 vCPUs (AMD EPYC)."]}}